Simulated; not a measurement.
{"formula": "Ta3SeI7", "space_group": "P6_3mc", "property": "band gap", "method": {"name": "HSE06, without phonons or spin–orbit coupling, but for the values that name the coupling", "program": "dft", "known_error": "We have no test on such crystals, and in our tests on other compounds of early transition metals HSE06 was usually wider than the measured gap, mostly an edge of absorption, by 0.4 to 1.0 eV."}, "notes": ["The change that spin–orbit coupling makes to the gap is from HSE06 made self-consistent with it.", "Coordinates of k are in the reciprocal axes of the conventional cell."], "values": {"band_gap_eV": 1.25, "gap_type": "direct", "valence_top_at": "Γ", "conduction_bottom_at": "Γ", "least_direct_gap_eV": 1.25, "band_gap_with_spin_orbit_eV": 1.2, "least_direct_gap_with_spin_orbit_eV": 1.2}, "structure": {"cell": {"a": 7.578, "c": 13.689}, "sites": [["Ta", "6c", 0.1292, 0.8708, 0], ["Se", "2a", 0, 0, 0.1374], ["I", "2b", "1/3", "2/3", 0.8946], ["I", "6c", 0.169, 0.831, 0.3646], ["I", "6c", 0.4975, 0.5025, 0.613]], "relaxed_in": "r²SCAN+rVV10", "starting_structure": "a calculated one from the Materials Project"}, "ground_state": {"method": "r²SCAN+rVV10", "program": "dft", "energy_above_hull_meV_per_atom": 0, "band_gap_eV": 0.73, "band_gap_with_spin_orbit_eV": 0.7, "magnetic_order": "none"}, "notes_on_the_results": {"notes": ["The valence bands are as high at a point near k = (0.33, 0, 0), to within 0.01 eV."]}, "run_times": {"this_property": ["HSE06 single point with band energies (22 atoms, 32 k-points, bands at 3 k-points): 73 s on 32 vCPUs (AMD EPYC).", "HSE06 single point (22 atoms, 18 k-points): 25 s on 32 vCPUs (AMD EPYC).", "HSE06+SOC single point (22 atoms, 18 k-points): 3.5 min on 32 vCPUs (AMD EPYC).", "Together these used 2.8 vCPU-hours."]}}